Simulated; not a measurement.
{"formula": "Cu3Sn", "space_group": "P6_3/mmc", "property": "electric field gradients and quadrupole couplings", "method": {"name": "r²SCAN", "program": "dft", "known_error": "In our tests on 74 crystals, 83 quadrupole couplings of various elements lay typically 10% from the measured ones, and within 25% four times in five, though small ones can be far off."}, "notes": ["The gradients are for atoms at rest. Vzz is the tensor's principal value of largest size. A coupling is the size of eQVzz/h, for the isotope's tabulated quadrupole moment Q (Stone, IAEA, INDC(NDS)-0833, 2021).", "Spin–orbit coupling is left out, which can move the gradients at and beside Sn. In our tests it moved some heavy elements' by next to nothing, and Bi's in Bi₂Se₃ by over half.", "The remaining notes are on the crystal's structure and ground state.", "r²SCAN puts grey tin, the reference for Sn, about 0.1 eV per atom too far below white tin, the metal (against the real difference in Mehl et al., arXiv:2010.07168). So a metal's formation energy can be about 0.1 eV too high for each Sn atom, as our fit to measured intermetallics also finds, with a wide scatter. That changes its energy above the hull only where elemental Sn is a competing phase."], "caution": "Some of these results are doubtful; see the notes after them.", "values": {"sites": {"Cu": {"Vzz_1e21_V_per_m2": -0.79, "asymmetry": 0.57, "Vzz_axis": "along c", "isotope": "63Cu", "quadrupole_coupling_size_MHz": 4.18, "highest_NQR_line_MHz": 2.2}, "Sn": {"Vzz_1e21_V_per_m2": -1.45, "asymmetry": 0.0}}}, "structure": {"cell": {"a": 5.518, "c": 4.264}, "sites": [["Cu", "6h", 0.8449, 0.6898, 0.25], ["Sn", "2c", "1/3", "2/3", 0.25]], "relaxed_in": "r²SCAN", "starting_structure": "a calculated one from the Materials Project"}, "ground_state": {"method": "r²SCAN", "program": "dft", "energy_above_hull_meV_per_atom": 26, "magnetic_order": "none"}, "notes_on_the_results": {"notes": ["By Löwdin's projections, Cu's d orbitals hold 9.78 electrons, and dxy + dx²−y² − (dxz + dyz)/2 − dz² is +0.01, with z along the axis of Vzz. These counts move charge from anions to cations, so they compare only between sites with like neighbours, and to about 0.03 electron. A positive imbalance makes Vzz more positive, but uneven p orbitals, which aren't counted, often outweigh it.", "At Sn, a coarser mesh of k-points may change the gradient by up to a quarter, or by 0.04 × 10²¹ V/m² where it is small."]}, "run_times": {"this_property": ["r²SCAN single point with electric field gradients (8 atoms, 4,275 k-points): 9 s on 16 vCPUs (AMD EPYC).", "r²SCAN single point with electric field gradients (8 atoms, 2,160 k-points): 38 s on 4 vCPUs (Intel Xeon).", "r²SCAN single point (8 atoms, 972 k-points): 20 s on 4 vCPUs (AMD EPYC).", "Together these used 6.3 vCPU-minutes."]}}